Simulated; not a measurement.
{"formula": "La4YSe7", "space_group": "Cm", "property": "electric field gradients and quadrupole couplings", "method": {"name": "r²SCAN+rVV10", "program": "dft", "known_error": "In our tests on 74 crystals, 83 quadrupole couplings of various elements lay typically 10% from the measured ones, and within 25% four times in five, though small ones can be far off."}, "notes": ["The gradients are for atoms at rest. Vzz is the tensor's principal value of largest size. A coupling is the size of eQVzz/h, for the isotope's tabulated quadrupole moment Q (Stone, IAEA, INDC(NDS)-0833, 2021). A site's number counts its element's sites in the structure's order."], "caution": "Some of these results are doubtful; see the notes after them.", "values": {"sites": {"La1": {"Vzz_1e21_V_per_m2": -4.95, "asymmetry": 0.13, "Vzz_axis": "at 27° to its shortest bond (to Se)", "isotope": "139La", "quadrupole_coupling_size_MHz": 24.7, "highest_NQR_line_MHz": 5.28}, "La2": {"Vzz_1e21_V_per_m2": -3.26, "asymmetry": 0.01, "Vzz_axis": "at 34° to its shortest bond (to Se)", "isotope": "139La", "quadrupole_coupling_size_MHz": 16.2, "highest_NQR_line_MHz": 3.48}, "La3": {"Vzz_1e21_V_per_m2": -7.9, "asymmetry": 0.71, "Vzz_axis": "along b", "isotope": "139La", "quadrupole_coupling_size_MHz": 39.4, "highest_NQR_line_MHz": 7.99}, "La4": {"Vzz_1e21_V_per_m2": 7.97, "asymmetry": 0.97, "isotope": "139La", "quadrupole_coupling_size_MHz": 39.7, "highest_NQR_line_MHz": 7.64}, "Y": {"Vzz_1e21_V_per_m2": -0.91, "asymmetry": 0.66}, "Se1": {"Vzz_1e21_V_per_m2": 3.6, "asymmetry": 0.98}, "Se2": {"Vzz_1e21_V_per_m2": -6.33, "asymmetry": 0.28}, "Se3": {"Vzz_1e21_V_per_m2": -1.65, "asymmetry": 0.42}, "Se4": {"Vzz_1e21_V_per_m2": 1.76, "asymmetry": 0.73}, "Se5": {"Vzz_1e21_V_per_m2": -1.26, "asymmetry": 0.89}, "Se6": {"Vzz_1e21_V_per_m2": -3.31, "asymmetry": 0.65}, "Se7": {"Vzz_1e21_V_per_m2": -4.03, "asymmetry": 0.47}}}, "structure": {"cell": {"a": 13.944, "b": 4.15, "c": 12.462, "beta": 105.49}, "sites": [["La", "2a", 0, 0, 0], ["La", "2a", 0.1128, 0, 0.4311], ["La", "2a", 0.3036, 0, 0.1973], ["La", "2a", 0.6983, 0, 0.8089], ["Y", "2a", 0.8866, 0, 0.5796], ["Se", "2a", 0.0379, 0, 0.7795], ["Se", "2a", 0.2708, 0, 0.6519], ["Se", "2a", 0.3385, 0, 0.9519], ["Se", "2a", 0.4928, 0, 0.506], ["Se", "2a", 0.6611, 0, 0.0544], ["Se", "2a", 0.743, 0, 0.3613], ["Se", "2a", 0.9613, 0, 0.2191]], "relaxed_in": "r²SCAN+rVV10", "starting_structure": "a calculated one from the Alexandria database"}, "ground_state": {"method": "r²SCAN+rVV10", "program": "dft", "energy_above_hull_meV_per_atom": 24, "magnetic_order": "none"}, "notes_on_the_results": {"notes": ["At Y, Se1, Se2, Se3, Se4, Se5, Se6 and Se7, a coarser mesh of k-points may change the gradient by up to a quarter, or by 0.04 × 10²¹ V/m² where it is small.", "Where the asymmetry is near 1, Vzz's sign and axis say little.", "The remaining notes are on the crystal's structure and ground state.", "The ground state's Fermi level lies about 0.9 eV above a gap of about 1.1 eV, with 1 electron between them for every 12 atoms."]}, "run_times": {"this_property": ["r²SCAN+rVV10 single point with electric field gradients, 2 runs (12 atoms): 47 s (288 k-points) and 74 s (576 k-points) on 16 vCPUs (AMD EPYC)."]}}